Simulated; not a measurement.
{"formula": "Mg2Pb", "space_group": "Fm-3m", "property": "the thermal expansion, the Grüneisen parameter, and the volume and bulk modulus when warm", "method": {"name": "quasi-harmonic phonons, starting from the crystal as relaxed in r²SCAN", "program": "The DFT code; the learned potential PET-OMAD; the learned potential PET-MAD; the learned potential PET-OMat", "settings": {"functional": "r2SCAN", "axes": false}, "run_in": "r²SCAN", "by_quantity": ["bulk modulus: r²SCAN, Reuss's bound at 300 K", "Grüneisen parameter, linear thermal expansion: r²SCAN, quasi-harmonic to first order, at 300 K", "heat capacity: r²SCAN, quasi-harmonic to first order, at constant pressure, with the electrons' part, if any, at 300 K"], "in_general": "Phonons at a few wavevectors are calculated with the crystal pulled and pushed, after relaxing it in the chosen functional. Grüneisen's relation gives the expansion, at the volume of 0 K. Further anharmonicity and magnetic disorder are left out. For 50 simple crystals at 300 K, PBEsol and r²SCAN were typically 5–10% off measurement, and one time in ten a quarter off (Adachi, 2009; Corruccini and Gniewek, 1961; others). The DFT code gives the forces and stresses. Our own scripts take the compliance and the phonons by finite differences, and sum over the modes. Learned potentials, on structures that they relaxed, usually guide the choice of wavevectors and swelling.", "caveats": ["Learned potentials only chose its wavevectors and screened its stability.", "Here the full approximation takes each frequency as a straight line in the strain. In our test on seven cubic crystals, a fifth to a third of its rise over the first-order value came from that simplification.", "This first-order formula was chosen here over the full quasi-harmonic one because it matched measured expansions better, and this crystal may have been among those compared."]}, "structure": {"cell": {"a": 6.828}, "sites": [["Mg", "8c", 0.25, 0.25, 0.25], ["Pb", "4a", 0, 0, 0]], "relaxed_in": "r²SCAN", "starting_structure": "a measured one from the Crystallography Open Database"}, "values": {"mean_linear_thermal_expansion_at_300_K_by_r²SCAN_in_10⁻⁶/K": 18.1, "mean_linear_thermal_expansion_from_300_to_1000_K_by_r²SCAN_in_10⁻⁶/K": null, "mean_Grüneisen_parameter_at_300_K_by_r²SCAN": 1.49, "thermal_pressure_coefficient_at_300_K_by_r²SCAN_in_MPa/K": 2.19, "Reuss_bulk_modulus_at_300_K_by_r²SCAN_in_GPa": "38.6 (and 41.4 at 0 K without vibrations)", "heat_capacity_at_constant_pressure_at_300_K_by_r²SCAN_in_J/(K·mol_of_atoms)": 24.3, "volume_at_300_K_with_vibrations_by_r²SCAN_in_Å³_per_atom": "27.01 (and 26.53 without them)", "mean_linear_thermal_expansion_at_300_K_in_the_full_quasi-harmonic_approximation_by_r²SCAN_in_10⁻⁶/K": 19.7, "share_of_the_positive_part_of_the_expansion_at_300_K_that_modes_with_a_negative_Grüneisen_parameter_cancel_by_r²SCAN_in_%": 0}, "notes_on_the_results": {"notes": ["Thermal expansion, quasi-harmonic to first order, in the DFT code with r²SCAN. The phonons are frozen waves at 2 special wavevectors, in supercells of up to 12 atoms, with the crystal pulled and pushed by up to 0.8%. The wavevectors were chosen by the learned potentials PET-OMAD and PET-MAD, which give 20.8 and 18.6 × 10⁻⁶/K for the mean coefficient, on structures that the potentials relaxed and DFT didn't. In our tests such a set typically missed a denser one's mean coefficient by 1%, and one time in ten by 4%.", "At 300 K the mean linear coefficient is 18.1 × 10⁻⁶/K. The mean coefficient is 12.2 at 100 K, 16.9 at 200 K, 18.5 at 400 K, 18.8 at 500 K and 19.0 at 700 K. By 1000 K its mean length has changed by over 1.7%, beyond which this first-order theory isn't trusted. At face value, and if the crystal stays solid, it gives 19.2 at 1000 K, 19.3 at 1300 K and an average of 18.9 from 300 to 1000 K, which isn't counted as a result. The modes and the stiffness are kept as at 0 K, so a real crystal's coefficient usually rises further when hot.", "At 300 K the coefficient is the mean Grüneisen parameter, 1.49, times the heat capacity, 1.47 J/(K cm³), over three times the bulk modulus, 40.4 GPa by Reuss's bound, all at the volume that zero-point motion gives at 0 K. The first two multiply to the thermal pressure coefficient, by which the pressure rises at fixed volume: 2.19 MPa/K. The full quasi-harmonic approximation, which lets the crystal soften as it swells, gives 19.7 × 10⁻⁶/K, which is no surer. Here the full approximation takes each frequency as a straight line in the strain. In our test on seven cubic crystals, a fifth to a third of its rise over the first-order value came from that simplification.", "The lowest third of the modes, at 61 cm⁻¹ on average and with 90% of their kinetic energy on Pb, have a Grüneisen parameter of 1.01, and add 4.2 × 10⁻⁶/K to the mean coefficient. For the middle third (166 cm⁻¹, 95% on Mg) those are 1.79 and 7.2, and for the highest (219 cm⁻¹, 95% on Mg) 1.68 and 6.5. In our test, a finer set of wavevectors typically moved such a parameter by under 0.1, but by up to 0.4, and a frequency by up to 6%. The electrons add 0.1 × 10⁻⁶/K to the mean coefficient. No mode at these wavevectors has a negative Grüneisen parameter.", "Zero-point motion changes the static crystal's volume by +0.66%, and warming to 300 K by a further +1.15%, which makes 27.01 Å³ per atom. That takes the bulk modulus from the static crystal's 41.4 GPa to 38.6. The heat capacity at 300 K is 23.8 J/(K·mol of atoms) at constant volume, and 24.3 at constant pressure.", "The calculated modes' frequencies follow, in cm⁻¹ at the volume of 0 K, with each one's Grüneisen parameter under an even pressure in brackets. At q = (1/4, 1/4, 1/4), which stands for 25.0% of the zone: 2 × 35 (0.76), 72 (1.26), 178 (1.78), 2 × 179 (1.76), 2 × 201 (1.68), 239 (1.35). At q = (3/4, 1/4, 1/4), which stands for 75.0% of the zone: 51 (0.91), 67 (0.96), 80 (1.23), 160 (1.80), 160 (1.76), 166 (1.86), 207 (1.91), 208 (1.86), 248 (1.35). Here q is in the reciprocal axes of the conventional cell.", "In DFT the crystal is stable at the wavevectors that were calculated, near the volume that zero-point motion gives it, and hasn't been tested elsewhere. The electrons are smeared by 0.25 eV, which can hide an instability that comes from states near the Fermi level. The crystal is stable throughout the zone in the learned potentials PET-OMAD, PET-MAD and PET-OMat, on structures that the potentials relaxed and DFT didn't. Left out are defects, melting and other changes of phase, and any anharmonicity beyond the modes' shift with strain."], "on_the_method": {"caveats": ["The wavevectors were chosen by the learned potentials PET-OMAD and PET-MAD, which give 20.8 and 18.6 × 10⁻⁶/K for the mean coefficient, on structures that the potentials relaxed and DFT didn't. In our tests such a set typically missed a denser one's mean coefficient by 1%, and one time in ten by 4%.", "For the middle third (166 cm⁻¹, 95% on Mg) those are 1.79 and 7.2, and for the highest (219 cm⁻¹, 95% on Mg) 1.68 and 6.5. In our test, a finer set of wavevectors typically moved such a parameter by under 0.1, but by up to 0.4, and a frequency by up to 6%."]}}, "run_times": {"this_calculation": ["The learned potential PET-OMAD, relaxation, and quasi-harmonic phonons in supercells (3-atom unit cell): 24 s on 4 vCPUs (AMD EPYC).", "The learned potential PET-MAD, relaxation, and quasi-harmonic phonons in supercells (3-atom unit cell): 28 s on 4 vCPUs (AMD EPYC).", "The learned potential PET-OMat, relaxation, and quasi-harmonic phonons in supercells (3-atom unit cell): 24 s on 4 vCPUs (AMD EPYC).", "r²SCAN single point, 6 runs (3 atoms, 12×12×12 k-mesh): 3 to 11 s each on 4 vCPUs (Intel Xeon), summing to 43 s.", "r²SCAN single point, 10 runs (12 atoms, 84 k-points): 12 to 50 s each on 16 vCPUs (Intel Xeon), summing to 3.7 min.", "Together these used 67 vCPU-minutes."]}}